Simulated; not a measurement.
{"formula": "ScPd5Ga", "space_group": "P4/mmm", "property": "optical response and colour of a metal", "method": {"name": "r²SCAN", "program": "dft", "known_error": "In our tests on 21 metals, its reflectance near 633 nm missed the measured one by 4 percentage points in the median, but by 19 to 28 in copper, TiN and AuAl₂, and in an earlier test by 38 in VN."}, "notes": ["The spectrum is that of independent particles, without local fields or spin–orbit coupling. The free electrons' damping isn't calculated, but taken as 0.1 eV. The transitions between bands are smeared by 0.1 eV, and their lifetimes, which would smooth peaks and dips, are left out.", "A reflectance is a flat surface's at normal incidence, and the colour is that of its mirror reflection in daylight. They and ε are means over polarisations. The film is free-standing and has that mean ε, and the sunlight is AM1.5G. The sphere is far smaller than the wavelength, and a value for a range is a mean over photon energy.", "The lowest plasmon is taken as the first energy at which ε₁ rises through zero with an ε₂ under 2, or under 5 if that zero is sharp. The strongest peak of energy loss can lie far higher. Over 8 eV ε₁ often grazes zero, so the plasmon can be many eV wide, and another zero could have counted. Its energy hasn't been tested against measurement."], "values": {"unscreened_plasma_energy_of_free_electrons_eV": 4.45, "least_unscreened_plasma_energy_over_polarisations_eV": 4.39, "polarisation_of_plasmon_and_onset": "none, as they are those of the mean ε", "lowest_plasmon_eV": 9.13, "interband_onset_eV": null, "reflectance_percent": {"450 nm": 60, "550 nm": 57, "633 nm": 54, "650 nm": 53}, "permittivity_at_633_nm": {"ε1": 13, "ε2": 27}, "interband_ε2": {"0.5 eV": 23, "0.75 eV": 33, "1 eV": 20, "1.25 eV": 11, "1.5 eV": 14, "2 eV": 28, "3 eV": 16, "5 eV": 6.9}, "colour_CIELAB": {"L*": 80, "a*": -2, "b*": -3, "C*": 3}, "sunlight_absorbed_by_an_opaque_piece_percent": 46, "daylight_through_a_10_nm_film_percent": 15, "width_of_hyperbolic_range_eV": 0.0, "absorption_of_a_small_sphere_in_water_um2_per_um3": {"400 to 700 nm": 11, "700 to 1350 nm": 5.8}, "mean_interband_ε2_from_800_to_2500_nm": 21}, "structure": {"cell": {"a": 4.018, "c": 6.938}, "sites": [["Sc", "1a", 0, 0, 0], ["Pd", "1c", 0.5, 0.5, 0], ["Pd", "4i", 0, 0.5, 0.2831], ["Ga", "1d", 0.5, 0.5, 0.5]], "relaxed_in": "r²SCAN", "starting_structure": "a calculated one from the Alexandria database"}, "ground_state": {"method": "r²SCAN", "program": "dft", "energy_above_hull_meV_per_atom": 47, "magnetic_order": "none"}, "notes_on_the_results": {"notes": ["The free electrons' plasma energy is 4.45 eV (4.4 across c and 4.5 along c). The mean ε₁ first rises through zero at 1.19 eV, but with an ε₂ of 13 that is too damped to count as a plasmon. The lowest zero that is sharp, or has little loss, is the plasmon at 9.13 eV.", "Up to 8 eV, the mean ε₂ of the transitions between bands has local peaks of 34 at 0.7 eV and 28 at 2.2 eV. It is already over 1 at 0.3 eV, the lowest energy that is looked at, so no onset is given. A clear window, in which it stays under 1 just above the plasmon, is looked for only where the plasmon lies under 5 eV.", "At 633 nm, depending on the polarisation, it reflects 56% across c and 50% along c, a contrast of 6 points.", "Between 0.5 and 5 eV, a small sphere of it in water absorbs with its most prominent peak at 1.20 eV, where its cross-section for each volume is 7.8 μm² per μm³ and ε is −6.6 + 15i for the polarisation that absorbs most. By 5 eV that cross-section has risen further, to 76. The sphere's plasmon needs ε₁ near −3.5 and a small ε₂.", "From 2.34 eV to 2.53 eV, ε₁ is negative for one polarisation and positive for another, and that is the widest of several such stretches. But to count as hyperbolic it has to be larger in size than ε₂ in both, and no such range is 0.05 eV wide. Within that stretch it comes nearest at 2.49 eV, where ε is −2.5 + 24i across c and 3.4 + 31i along c."]}, "run_times": {"this_property": ["r²SCAN single point with independent-particle optics (7 atoms, 512 k-points, 123 bands, k·p interpolation between the k-points): 1.7 min on 4 vCPUs (AMD EPYC)."]}}